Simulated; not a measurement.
{"formula": "HfFe", "space_group": "Pm-3m", "property": "magnetic ground state among collinear orders", "method": {"name": "r²SCAN", "program": "dft", "known_error": "On metals of V to Ni other than oxides and halides in our tests, it told rightly whether a magnet has a net moment or is an antiferromagnet in 82 of 96, made strong magnets' net moments 14% too large on average, and gave moments to 13 of 22 that have no magnetic order. Its competing phases and elements may have used any of our builds. Put on one zero, their energies agreed within 0.13 meV per atom in nine of ten, but about one magnetic run in fifty ended in another state."}, "notes": ["The moments are spins alone, and a site's is that within a sphere whose radius is about 0.4 of its atom's shortest bond.", "The values with spin–orbit coupling rest on a further run, with no atom moved and the spins started along c. All the others leave it out.", "r²SCAN puts the magnetic metals Cr, Fe and Co too low in energy beside many of their compounds, so one that has been made can seem unstable, most of all where that element is among its competing phases.", "Plain r²SCAN's moments in the antiferromagnetic metals that we tested were about right where the measured ones are large, but 1 to 2 μB too high where those are about 2 μB or less. Plain r²SCAN also gives moments, small or large, to many metals that have no magnetic order."], "caution": "Some of these results are doubtful; see the notes after them.", "values": {"magnetic_order": "antiferromagnetic", "kind_of_order_is_decided_in_this_method": true, "net_moment_μB_per_formula_unit": 0.0, "site_moments_μB": {"Fe": [0.92, -0.92]}, "with_spin_orbit": {"sizes_of_spin_moments_μB": {"Fe": 0.9}}, "without_it_on_the_same_k_points": {"sizes_of_spin_moments_μB": {"Fe": 0.92}}, "list_of_orders": [{"order": "the ground state's order (spins opposed in 1/3 of the Fe–Fe pairs at 3.12 Å)", "energy_meV_per_magnetic_atom": -9.0}, {"order": "no moments", "energy_meV_per_magnetic_atom": 0}]}, "structure": {"cell": {"a": 3.133}, "sites": [["Hf", "1a", 0, 0, 0], ["Fe", "1b", 0.5, 0.5, 0.5]], "relaxed_in": "r²SCAN", "starting_structure": "a calculated one, made by putting other elements into a structure from the Materials Project or the Crystallography Open Database and relaxing it with the learned potential PET-OMat"}, "ground_state": {"method": "r²SCAN", "program": "dft", "energy_above_hull_meV_per_atom": 61}, "notes_on_the_results": {"notes": ["By their coarse meshes of k-points, the list's energies can be several meV off.", "Learned potentials relaxed some other structures of this formula and put them higher, and DFT didn't calculate them, so one may still be lower.", "Spins are opposed in 1/3 of the Fe–Fe pairs at 3.13 Å and in 2/3 at 4.43 Å. The spins form alternating (100) layers, 3.1 Å apart. DFT often gives a metal weak moments that the real one lacks, so this one's may not be real.", "This is the lowest state found from 11 collinear starts. The list's distances and energies, per Fe, are from rougher runs with fewer k-points, on the structure relaxed from parallel spins. With the two compared states relaxed and with the full k-points, this state lies 13.6 meV per Fe below the state without moments.", "In its magnetic order, a distortion strains the crystal by up to 0.6%, which is averaged out in the structure that is given."]}}